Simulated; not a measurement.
{"formula": "CaCO3", "space_group": "C2/c", "property": "dielectric response", "method": {"name": "r²SCAN perturbation theory, at 0 K", "program": "dft", "known_error": "In our tests against measurements, in r²SCAN, electronic permittivities of main-group and closed-shell compounds were typically 4% too high (65 crystals)."}, "notes": ["The indices and the reflectance, at normal incidence, hold well below the gap and above the vibrations, and the polarisability is by Clausius and Mossotti's relation. A single permittivity is a mean over directions, and the single index and the reflectance follow from the mean electronic permittivity. The principal indices are listed lowest first, and the birefringence is their spread.", "Tensors have x along a and y in the plane of a and b, and a Born tensor is that of the atom at its site's listed position, with a row for each direction of the field. An element's sites are numbered in the structure's order.", "The listed frequencies are harmonic, at Γ and transverse, with each degenerate set given once, and a negative one is imaginary. Stability away from Γ wasn't calculated.", "The remaining notes are on the crystal's structure and ground state.", "The gap in r²SCAN is typically 20 to 30% too narrow, by our tests."], "caution": "Some of these results are doubtful; see the notes after them.", "values": {"static_permittivity": null, "electronic_permittivity": 2.6, "ionic_permittivity": null, "refractive_index": 1.61, "principal_refractive_indices": [1.573, 1.577, 1.689], "birefringence": 0.116, "reflectance_below_the_gap": 0.055, "electronic_polarisability_Å3_per_formula_unit": 5.2, "static_permittivity_tensor": null, "electronic_permittivity_tensor": [[2.48, 0, 0.02], [0, 2.49, 0], [0.02, 0, 2.85]], "born_charges_e": [{"site": "Ca1", "mean": 2.46, "tensor": [[2.27, -0.09, -0.25], [-0.1, 2.44, -0.18], [0.11, 0.08, 2.67]]}, {"site": "Ca2", "mean": 2.46, "tensor": [[2.4, -0.02, 0.2], [-0.03, 2.32, -0.08], [-0.03, 0.05, 2.65]]}, {"site": "C1", "mean": 2.24, "tensor": [[0.4, 0, 0.03], [0, 3.0, 0], [0.06, 0, 3.32]]}, {"site": "C2", "mean": 2.26, "tensor": [[2.33, 1.16, 0.03], [1.14, 1.11, -0.05], [0.07, -0.02, 3.34]]}, {"site": "O1", "mean": -1.49, "tensor": [[-0.66, 0, -0.01], [0, -2.35, 0], [0.01, 0, -1.44]]}, {"site": "O2", "mean": -1.6, "tensor": [[-1.14, 0, -0.01], [0.01, -1.41, 0.69], [-0.03, 0.68, -2.26]]}, {"site": "O3", "mean": -1.63, "tensor": [[-1.42, -0.14, -0.67], [-0.13, -1.23, -0.36], [-0.65, -0.34, -2.24]]}, {"site": "O4", "mean": -1.59, "tensor": [[-1.3, -0.12, 0.5], [-0.11, -1.22, 0.34], [0.51, 0.35, -2.26]]}, {"site": "O5", "mean": -1.5, "tensor": [[-1.89, -0.74, 0.07], [-0.73, -1.1, 0.06], [0.03, 0.01, -1.51]]}], "infrared_active_frequencies_cm-1": [-62, -25, 85, 95, 105, 109, 121, 138, 157, 158, 170, 176, 185, 214, 223, 227, 243, 255, 274, 276, 296, 305, 331, 333, 341, 342, 360, 662, 668, 676, 735, 744, 746, 864, 864, 866, 1086, 1100, 1101, 1413, 1441, 1444, 1456, 1470, 1471], "permittivity_that_each_adds": null, "other_optical_frequencies_cm-1": [70, 92, 98, 111, 117, 126, 131, 153, 175, 177, 182, 195, 219, 242, 243, 266, 269, 279, 301, 306, 310, 314, 341, 345, 662, 667, 681, 734, 748, 751, 864, 864, 866, 1085, 1102, 1102, 1431, 1432, 1446, 1475, 1486, 1573], "highest_polar_longitudinal_frequency_cm-1": 1572}, "measured": ["Measured on CaCO3 (R-3c): electronic permittivity 2.17 (along c, infrared reflectance).", "Measured on CaCO3 (calcite, R-3c): electronic permittivity 2.683 (in the basal plane, extrapolated from visible refractive index, refractive index dispersion).", "Measured on CaCO3 (Pnma): highest zone-centre phonon 1575 cm⁻¹ (298 K, Raman spectroscopy).", "Measured on CaCO3 (calcite): refractive index 1.658 (at 589 nm, one index of a birefringent crystal).", "Measured on CaCO3 (calcite, R-3c): size of the birefringence 0.17 (single crystal, visible light).", "Measured on CaCO3 (R-3c): size of the birefringence 0.172 (chalk pigment).", "Measured on CaCO3 (calcite, R-3c): size of the birefringence 0.17 (visible)."], "structure": {"cell": {"a": 12.323, "b": 7.181, "c": 9.389, "beta": 115.38}, "sites": [["Ca", "4c", 0.25, 0.25, 0], ["Ca", "8f", 0.0745, 0.2276, 0.4989], ["C", "4e", 0, 0.549, 0.25], ["C", "8f", 0.1907, 0.1026, 0.2658], ["O", "4e", 0, 0.37, 0.25], ["O", "8f", 0.0452, 0.3643, 0.8831], ["O", "8f", 0.1003, 0.0555, 0.1386], ["O", "8f", 0.1984, 0.0601, 0.4032], ["O", "8f", 0.2237, 0.3047, 0.7437]], "relaxed_in": "r²SCAN", "starting_structure": "a calculated one from the Materials Project"}, "ground_state": {"method": "r²SCAN", "program": "dft", "energy_above_hull_meV_per_atom": 7, "magnetic_order": "none"}, "notes_on_the_results": {"notes": ["The static permittivity is too unsure to count as a result. A vibration at Γ is imaginary, at 62i cm⁻¹, so in r²SCAN the crystal would distort, unless zero-point motion or heat holds it. The ions' response holds only at a minimum. Moving the atoms along the vibration at 62i cm⁻¹ would lower the space group to C2. From the electrons and the real vibrations alone, the static permittivity would be 7.12 along b, and from 7.56 to 9.03 in the plane of a and c, with a mean of 7.91. That leaves out a polar vibration that came out imaginary or at zero, so a real crystal's value may be far higher for a field along that vibration's dipole.", "The lowest optical vibration's kinetic energy is 58% O and 42% Ca, and the highest one's 71% C and 29% O.", "By site, the lowest vibration's kinetic energy is 29% Ca1, 25% O4, 20% O3, 13% Ca2 and 11% O5.", "The structure's symmetry forbids piezoelectricity.", "The remaining notes are on the crystal's structure and ground state.", "The crystal lies 7 meV per atom above another structure of this formula, a measured one (COD 9000965) in space group R-3c."]}, "run_times": {"this_property": ["r²SCAN DFPT Γ-point phonons, permittivity and Born charges with their ground state (30 atoms, 24 k-points, further k-points of its own for the field's response): 94 s on 16 vCPUs (Intel Xeon)."]}}